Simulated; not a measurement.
{"series": "Wet etching by H₂O₂, as an oxidant, with no further water molecules: MH₂ with two M′H₃ groups, one of which leaves", "what_changes": "the elements M and M′", "about": "These values are gathered from the members' own records, and the series may have further members that aren't given here. A pair of members is compared in the methods that have both. The methods disagree on it if two put it in opposite orders, each by more than any stated margin, and it's otherwise too close to tell if one is within that margin. Signs are counted likewise. A percentage is null where the mean size is within the margin. Agreement between methods doesn't show that they're right.", "quantities": [{"quantity": "the free-energy barrier at 25 °C, in kJ/mol, as the largest rise from the separate reactants, their complex or an intermediate", "methods_and_checks": ["Each cluster is a free molecule, whose name gives the bond that breaks after a dash, or as atoms 1 and 2 of its SMILES, and one step's rate isn't a film's etch rate. The functionals' values are def2-TZVPD single points by PySCF 2.15.1, in SMD water unless another continuum is named, on B3LYP-D4's structures, which a learned potential proposed, and with B3LYP-D4's vibrations. Any CCSD(T) is Psi4 1.11's DLPNO, with MP2's correction to the basis limit and ωB97M-V's solvation. The separate reactants are the cluster alone, and the etchant with its waters, each at 1 mol/L but for water, which is pure. Every method's barrier is along the path whose top is the lowest found by ωB97M-V, though it may start from a minimum beside that path, and every method's highest free energy is on that same path, which needn't be the lowest by the other methods. These calculations missed their check against measurements. ωB97M-V's barriers are 13 kJ/mol (17%) off on average for molecules in water, and order 49 of 53 clearly different pairs rightly, but its differences are about as far off as the measured ones are large. Against films' etch rates it's 27 kJ/mol (30%) off for Si, Ge and their compounds, and 44 (54%) too low for metals' oxides. It orders only 24 of 35 clear pairs of films rightly, and wrongly makes nitride faster than silica in dilute HF, and Ge slower than Si in H₂O₂.", "In our oxidations by peroxides, ωB97M-V is on average 14 kJ/mol (about 12% of the barrier) above CCSD(T) at 100 highest saddles whose O–O is over 1.7 Å, by up to 49, but on average level with it at 292 shorter ones. So a barrier with a long O–O is probably too high, and its choice between two mechanisms with unlike O–O lengths is unreliable.", "The products' complex is the lowest oxidised form that was found, which may lie further steps beyond the last saddle."], "members": [{"member": "SiH₂(SiH₃)–SiH₃", "note": "Oxidation in one step. Its record lists a doubt.", "ωB97M-V": 158.2, "LC-ωPBE-D3(BJ)": 172.1, "ωB97M-V in C-PCM": 169.2}, {"member": "SiH₂(GeH₃)–GeH₃", "note": "Oxidation in one step. Its record lists a doubt.", "ωB97M-V": 163.6, "LC-ωPBE-D3(BJ)": 179.6, "ωB97M-V in C-PCM": 173.5}, {"member": "GeH₂(SiH₃)–SiH₃", "note": "Oxidation in one step. Its record lists a doubt.", "ωB97M-V": 159.0, "LC-ωPBE-D3(BJ)": 172.5, "ωB97M-V in C-PCM": 169.0}, {"member": "GeH₂(GeH₃)–GeH₃", "note": "Oxidation in one step. Its record lists a doubt.", "ωB97M-V": 188.6, "PBE0-D3(BJ)": 158.0, "r²SCAN-D4": 114.3, "LC-ωPBE-D3(BJ)": 221.5, "ωB97M-V in C-PCM": 193.5}]}, {"quantity": "the path's highest free energy above the separate reactants at 25 °C, in kJ/mol", "methods_and_checks": ["Each cluster is a free molecule, whose name gives the bond that breaks after a dash, or as atoms 1 and 2 of its SMILES, and one step's rate isn't a film's etch rate. The functionals' values are def2-TZVPD single points by PySCF 2.15.1, in SMD water unless another continuum is named, on B3LYP-D4's structures, which a learned potential proposed, and with B3LYP-D4's vibrations. Any CCSD(T) is Psi4 1.11's DLPNO, with MP2's correction to the basis limit and ωB97M-V's solvation. The separate reactants are the cluster alone, and the etchant with its waters, each at 1 mol/L but for water, which is pure. Every method's barrier is along the path whose top is the lowest found by ωB97M-V, though it may start from a minimum beside that path, and every method's highest free energy is on that same path, which needn't be the lowest by the other methods. These calculations missed their check against measurements. ωB97M-V's barriers are 13 kJ/mol (17%) off on average for molecules in water, and order 49 of 53 clearly different pairs rightly, but its differences are about as far off as the measured ones are large. Against films' etch rates it's 27 kJ/mol (30%) off for Si, Ge and their compounds, and 44 (54%) too low for metals' oxides. It orders only 24 of 35 clear pairs of films rightly, and wrongly makes nitride faster than silica in dilute HF, and Ge slower than Si in H₂O₂.", "In our oxidations by peroxides, ωB97M-V is on average 14 kJ/mol (about 12% of the barrier) above CCSD(T) at 100 highest saddles whose O–O is over 1.7 Å, by up to 49, but on average level with it at 292 shorter ones. So a barrier with a long O–O is probably too high, and its choice between two mechanisms with unlike O–O lengths is unreliable.", "The products' complex is the lowest oxidised form that was found, which may lie further steps beyond the last saddle."], "members": [{"member": "SiH₂(SiH₃)–SiH₃", "ωB97M-V": 158.2, "LC-ωPBE-D3(BJ)": 172.1, "ωB97M-V in C-PCM": 169.2}, {"member": "SiH₂(GeH₃)–GeH₃", "ωB97M-V": 163.6, "LC-ωPBE-D3(BJ)": 179.6, "ωB97M-V in C-PCM": 173.5}, {"member": "GeH₂(SiH₃)–SiH₃", "ωB97M-V": 159.0, "LC-ωPBE-D3(BJ)": 172.5, "ωB97M-V in C-PCM": 169.0}, {"member": "GeH₂(GeH₃)–GeH₃", "ωB97M-V": 188.6, "PBE0-D3(BJ)": 158.0, "r²SCAN-D4": 114.3, "LC-ωPBE-D3(BJ)": 221.5, "ωB97M-V in C-PCM": 193.5}]}, {"quantity": "the free energy of the whole reaction with the neutral reagent, between separate molecules with no explicit water at 25 °C, in kJ/mol", "methods_and_checks": ["Each cluster is a free molecule, whose name gives the bond that breaks after a dash, or as atoms 1 and 2 of its SMILES, and one step's rate isn't a film's etch rate. The functionals' values are def2-TZVPD single points by PySCF 2.15.1, in SMD water unless another continuum is named, on B3LYP-D4's structures, which a learned potential proposed, and with B3LYP-D4's vibrations. Any CCSD(T) is Psi4 1.11's DLPNO, with MP2's correction to the basis limit and ωB97M-V's solvation. The separate reactants are the cluster alone, and the etchant with its waters, each at 1 mol/L but for water, which is pure.", "Against eight measured equilibria, ωB97M-V's net reactions are 28 kJ/mol (109%) too favourable for the four in which HF replaces a borate's OH, and 6 (47%) off on average for the rest."], "members": [{"member": "SiH₂(SiH₃)–SiH₃", "ωB97M-V": -490.0, "PBE0-D3(BJ)": -463.2, "r²SCAN-D4": -476.5, "LC-ωPBE-D3(BJ)": -479.0, "CCSD(T)": -498.5, "ωB97M-V in C-PCM": -492.0}, {"member": "SiH₂(GeH₃)–GeH₃", "ωB97M-V": -418.2, "PBE0-D3(BJ)": -396.6, "r²SCAN-D4": -407.6, "LC-ωPBE-D3(BJ)": -411.7, "CCSD(T)": -424.5, "ωB97M-V in C-PCM": -415.4}, {"member": "GeH₂(SiH₃)–SiH₃", "ωB97M-V": -418.4, "PBE0-D3(BJ)": -397.1, "r²SCAN-D4": -407.7, "LC-ωPBE-D3(BJ)": -411.7, "CCSD(T)": -424.4, "ωB97M-V in C-PCM": -416.4}, {"member": "GeH₂(GeH₃)–GeH₃", "ωB97M-V": -341.5, "PBE0-D3(BJ)": -325.2, "r²SCAN-D4": -334.5, "LC-ωPBE-D3(BJ)": -339.6, "CCSD(T)": -347.4, "ωB97M-V in C-PCM": -335.0}], "agreement": {"margin": 4.0, "all methods": {"on_each_member's_sign": {"agree": 4, "disagree": 0}, "on_each_pair's_order": {"agree": 5, "disagree": 0, "too_close_to_tell": 1}}, "PBE0-D3(BJ) against ωB97M-V": {"on_each_member's_sign": {"agree": 4, "disagree": 0}, "on_each_pair's_order": {"agree": 5, "disagree": 0, "too_close_to_tell": 1}, "mean_difference": 21.5, "mean_absolute_difference_as_percent_of_the_mean_size": 5.2, "mean_absolute_difference_in_changes_between_members_as_percent_of_their_mean_size": 7.1}, "r²SCAN-D4 against ωB97M-V": {"on_each_member's_sign": {"agree": 4, "disagree": 0}, "on_each_pair's_order": {"agree": 5, "disagree": 0, "too_close_to_tell": 1}, "mean_difference": 10.4, "mean_absolute_difference_as_percent_of_the_mean_size": 2.5, "mean_absolute_difference_in_changes_between_members_as_percent_of_their_mean_size": 4.4}, "LC-ωPBE-D3(BJ) against ωB97M-V": {"on_each_member's_sign": {"agree": 4, "disagree": 0}, "on_each_pair's_order": {"agree": 5, "disagree": 0, "too_close_to_tell": 1}, "mean_difference": 6.52, "mean_absolute_difference_as_percent_of_the_mean_size": 1.6, "mean_absolute_difference_in_changes_between_members_as_percent_of_their_mean_size": 6.2}, "CCSD(T) against ωB97M-V": {"on_each_member's_sign": {"agree": 4, "disagree": 0}, "on_each_pair's_order": {"agree": 5, "disagree": 0, "too_close_to_tell": 1}, "mean_difference": -6.67, "mean_absolute_difference_as_percent_of_the_mean_size": 1.6, "mean_absolute_difference_in_changes_between_members_as_percent_of_their_mean_size": 1.8}, "ωB97M-V in C-PCM against ωB97M-V": {"on_each_member's_sign": {"agree": 4, "disagree": 0}, "on_each_pair's_order": {"agree": 5, "disagree": 0, "too_close_to_tell": 1}, "mean_difference": 2.33, "mean_absolute_difference_as_percent_of_the_mean_size": 0.8, "mean_absolute_difference_in_changes_between_members_as_percent_of_their_mean_size": 5.9}}}]}